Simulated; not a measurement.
{"material": "amorphous Al₂Si₂O₇ on monolayer MoS₂", "family": "amorphous insulators on monolayer channels", "design": {"channel": "MoS2", "host": "Al", "guest": "Si", "share": 0.5, "nitrogen": 0}, "what": "one periodic stack of amorphous Al₂Si₂O₇ and monolayer MoS₂, with two interfaces", "formula": "Al24Mo12H8O88S24Si24", "method": "A stack is periodic, with one perfect trigonal prismatic sheet of 12 formula units between the two faces of a film of the insulator. The film was melted and quenched alone by the learned potential PET-MAD, with every mass set to 25 u, and four hydrogens on each face, which extra anions balance (two H₂O in an oxide). Restraints kept it within 21 Å, the anions apart, and each hydrogen on an anion near its face. That potential, with D3's dispersion, laid the sheet on the film and set the stack's height. Then r²SCAN+rVV10 relaxed its atoms for up to about eight steps at Γ, and r²SCAN at one other k-point lined up the sheet and the film's middle by the potentials at their atoms. The insulator's edges are medians over 6 cells of the glass alone, which PET-MAD quenched and r²SCAN relaxed. They are from PBE0 with 1/ε∞ of exact exchange, in one snapshot of PET-MAD's zero-point and 300 K vibrations. The sheet is cut from the 2H crystal, as r²SCAN+rVV10 relaxes that. Its edges are the free sheet's in HSE06, each moved as spin–orbit coupling moves r²SCAN's. The code is our DFT code, but for the crystal, the spin–orbit shifts and the glass's ε∞, which are VASP's.", "check_against_measurements": {"summary": "This method failed its check, against 20 barriers for holes by photoemission on MoS₂ and WS₂ of one or more layers. A change of insulator was 1.31 eV off (root mean square), where 0.5 was allowed and predicting no change gives 1.28. The values were 1.0 eV off, and the worst, one each of TiO₂ and ZnO, 2.5 eV. Three changes of channel on silica were 0.95 eV off, against 0.57. Six conduction edges by internal photoemission were from 0.4 eV too low to 1.4 eV too high. These figures are from before hydrogen was tethered to the anions in the melt. The channel's gap, which the barrier for electrons subtracts, is unchecked, as are the density, the permittivity and the bonds.", "properties": {}}, "caveats": ["The barriers rest on the dipoles of the film's faces, which the potential and the assumed amount of hydrogen set, and the standard errors leave that out. The potential feels no long-range field, and nothing keeps a film unpolarised. So a stack's barriers are for the film's middle, between faces whose own can differ by 2 eV. An insulator that is grown on a sheet may meet it quite differently, and its screening of the sheet's gap isn't included.", "A stack has a gap if r²SCAN gives it over 0.3 eV at its one k-point. The others are averaged in, and the mean is unsound if they are the majority.", "By our own rule, a cell is partly crystallised if its cations' strongest Bragg peak is over half a perfect crystal's. Glassy ones have 0.15 to 0.4 of it, and some lie between.", "The hybrid's gaps of these glasses can miss those of real films by about 2 eV either way. Silica's is 9.9 eV against a measured 8.9 (Afanas'ev and Stesmans, 2000).", "The quick quench leaves defects in some films, such as molecules of water, or silicon with under four anions."], "against_photoemission": "This very pair wasn't compared. In the check's Al₂O₃ on monolayer MoS₂, the insulator's conduction edge over the channel's valence edge is 0.31 eV above one group's measured value, and the barrier for holes is 0.61 eV below one group's measured value. In the check's Al₂O₃ on multilayer MoS₂, the barrier for holes is within 0.1 eV of the median of 2 series of measurements (whose values span 0.0 eV). In the check's SiO₂ on monolayer MoS₂, the insulator's conduction edge over the channel's valence edge is 1.41 eV above one group's measured value. In the check's SiO₂ on multilayer MoS₂, the insulator's conduction edge over the channel's valence edge is 0.97 eV above one group's measured value. In the check's Al₀.₅₇Hf₀.₄₃O₁.₇₂ on multilayer MoS₂, the barrier for holes is 0.18 eV below one group's measured value. In the check's Al₀.₇₁Hf₀.₂₉O₁.₆₅ on multilayer MoS₂, the barrier for holes is 0.25 eV below one group's measured value. This design may miss by another amount.", "this_stack": {"electron_barrier_ev": 2.446, "hole_barrier_ev": 4.019, "r2scan_gap_at_one_k_point_ev": 2.117}, "mean_of_all_stacks": {"electron_barrier_ev": 2.692, "hole_barrier_ev": 3.774, "percent_with_a_gap": 100.0}, "partly_crystallised": false, "strongest_bragg_peak_of_the_cations": 0.19, "closest_pair_across_without_hydrogen": {"atoms": "S–O", "angstrom": 2.97}, "hydrogens_on_no_anion": 0, "oxygens_with_two_or_more_hydrogens": 1, "silicons_with_under_four_anions": 0, "quench_ps": 14.1, "structure_from_learned_potential": {"lattice_angstrom": [[11.0, 0.0, 0.0], [-5.5, 9.526, 0.0], [0.0, 0.0, 26.989]], "sites_fractional": [["Mo", 0.1738, 0.6894, 0.0581], ["S", 0.8387, 0.3535, 0.0016], ["S", 0.8398, 0.3546, 0.1169], ["Mo", 0.3403, 0.0214, 0.059], ["S", 0.0051, 0.6888, 0.0016], ["S", 0.0073, 0.6875, 0.1167], ["Mo", 0.1741, 0.1872, 0.0596], ["S", 0.8393, 0.8544, 0.003], ["S", 0.8399, 0.8543, 0.1176], ["Mo", 0.3408, 0.5212, 0.0588], ["S", 0.007, 0.1872, 0.0026], ["S", 0.0077, 0.189, 0.117], ["Mo", 0.5071, 0.8548, 0.0591], ["S", 0.1732, 0.5208, 0.0011], ["S", 0.1745, 0.5245, 0.1153], ["Mo", 0.5064, 0.3538, 0.0594], ["S", 0.1727, 0.0204, 0.0017], ["S", 0.174, 0.0203, 0.1169], ["Mo", 0.6731, 0.6873, 0.0599], ["S", 0.3402, 0.3533, 0.0015], ["S", 0.3402, 0.3552, 0.1169], ["Mo", 0.8394, 0.0209, 0.0602], ["S", 0.5082, 0.6884, 0.0017], ["S", 0.5061, 0.6879, 0.1168], ["Mo", 0.6726, 0.1875, 0.0595], ["S", 0.3418, 0.8562, 0.0011], ["S", 0.3399, 0.8547, 0.1163], ["Mo", 0.8394, 0.5206, 0.0592], ["S", 0.507, 0.1882, 0.0017], ["S", 0.5061, 0.1877, 0.117], ["Mo", 0.0067, 0.8545, 0.0598], ["S", 0.6728, 0.521, 0.0019], ["S", 0.673, 0.5204, 0.1171], ["Mo", 0.0061, 0.3547, 0.0592], ["S", 0.6741, 0.0216, 0.002], ["S", 0.6722, 0.0212, 0.1173], ["O", 0.7332, 0.5698, 0.6483], ["Al", 0.3601, 0.2335, 0.4072], ["Si", 0.0369, 0.8104, 0.5827], ["Si", 0.1339, 0.3218, 0.4427], ["Si", 0.2697, 0.08, 0.56], ["O", 0.9023, 0.9495, 0.4027], ["Si", 0.6483, 0.3266, 0.4551], ["O", 0.2176, 0.251, 0.4204], ["O", 0.5046, 0.0508, 0.6376], ["O", 0.2612, 0.0349, 0.4], ["O", 0.9745, 0.6794, 0.5455], ["Si", 0.4789, 0.4835, 0.7841], ["O", 0.938, 0.0035, 0.6523], ["O", 0.2359, 0.456, 0.4749], ["O", 0.043, 0.8599, 0.4576], ["O", 0.9479, 0.4299, 0.5503], ["O", 0.3542, 0.1078, 0.2923], ["O", 0.5596, 0.0977, 0.7608], ["O", 0.0056, 0.7528, 0.6381], ["O", 0.8639, 0.2551, 0.7971], ["Si", 0.4225, 0.0392, 0.7944], ["Al", 0.3926, 0.5448, 0.506], ["Al", 0.7798, 0.9759, 0.6756], ["Al", 0.8979, 0.1224, 0.8253], ["O", 0.6997, 0.2858, 0.6008], ["Al", 0.1169, 0.1681, 0.8603], ["Si", 0.8839, 0.1254, 0.5171], ["O", 0.2913, 0.8724, 0.467], ["O", 0.005, 0.0187, 0.821], ["O", 0.9299, 0.4899, 0.6622], ["Si", 0.5036, 0.2343, 0.3149], ["O", 0.8271, 0.5199, 0.8163], ["Si", 0.0088, 0.0485, 0.5989], ["Al", 0.2516, 0.4785, 0.2591], ["O", 0.443, 0.7217, 0.4743], ["O", 0.313, 0.6416, 0.2857], ["O", 0.1461, 0.6762, 0.7093], ["O", 0.8073, 0.7668, 0.7969], ["O", 0.0791, 0.3652, 0.2979], ["O", 0.433, 0.1753, 0.5721], ["O", 0.1808, 0.1331, 0.5932], ["Al", 0.7803, 0.605, 0.7695], ["O", 0.0998, 0.4195, 0.7257], ["O", 0.1047, 0.5814, 0.3485], ["Si", 0.0207, 0.4068, 0.3475], ["O", 0.0651, 0.8925, 0.3173], ["O", 0.9003, 0.6555, 0.725], ["O", 0.9816, 0.5398, 0.8979], ["O", 0.0376, 0.7837, 0.8321], ["O", 0.6297, 0.8928, 0.4058], ["Si", 0.3899, 0.2096, 0.8371], ["Si", 0.5007, 0.7384, 0.4168], ["O", 0.2063, 0.9137, 0.5753], ["O", 0.9268, 0.6991, 0.3758], ["O", 0.1194, 0.5732, 0.804], ["Al", 0.3578, 0.8017, 0.5082], ["O", 0.9491, 0.1301, 0.891], ["Si", 0.0787, 0.5244, 0.6849], ["Si", 0.6358, 0.5812, 0.4501], ["Al", 0.5693, 0.4732, 0.6749], ["O", 0.7272, 0.2563, 0.4295], ["Al", 0.9006, 0.8982, 0.4657], ["O", 0.0626, 0.3619, 0.3969], ["O", 0.5652, 0.1462, 0.3434], ["O", 0.6079, 0.5025, 0.7445], ["O", 0.3704, 0.4235, 0.2534], ["O", 0.769, 0.852, 0.3282], ["Al", 0.0099, 0.615, 0.8408], ["O", 0.1312, 0.4106, 0.2107], ["O", 0.9464, 0.1405, 0.2339], ["O", 0.63, 0.8958, 0.6346], ["O", 0.7095, 0.4902, 0.4304], ["O", 0.334, 0.4105, 0.7543], ["Si", 0.502, 0.9175, 0.6114], ["O", 0.7346, 0.9848, 0.8013], ["O", 0.3744, 0.6737, 0.7292], ["O", 0.791, 0.7139, 0.4647], ["O", 0.3285, 0.1187, 0.785], ["O", 0.5349, 0.6419, 0.8036], ["O", 0.9559, 0.1426, 0.5711], ["O", 0.0006, 0.2175, 0.4764], ["O", 0.7665, 0.1695, 0.5268], ["O", 0.4748, 0.9055, 0.5532], ["O", 0.9242, 0.5963, 0.2787], ["Al", 0.7256, 0.2034, 0.3697], ["O", 0.2015, 0.6565, 0.542], ["O", 0.8809, 0.8468, 0.8913], ["O", 0.4505, 0.3117, 0.3536], ["O", 0.4604, 0.5533, 0.6704], ["O", 0.2421, 0.0755, 0.5], ["O", 0.5609, 0.6309, 0.409], ["O", 0.3871, 0.5736, 0.5668], ["O", 0.2723, 0.188, 0.8775], ["Si", 0.2747, 0.6924, 0.3349], ["O", 0.3341, 0.8709, 0.7923], ["O", 0.7032, 0.368, 0.5115], ["Si", 0.7701, 0.955, 0.3712], ["O", 0.3822, 0.765, 0.6357], ["O", 0.1976, 0.1559, 0.2201], ["Al", 0.5077, 0.7383, 0.6788], ["Al", 0.0338, 0.7037, 0.3231], ["Si", 0.9421, 0.854, 0.8354], ["O", 0.8598, 0.3274, 0.2386], ["O", 0.5282, 0.5126, 0.4938], ["Al", 0.6682, 0.8057, 0.7817], ["Al", 0.2453, 0.9825, 0.3337], ["O", 0.0038, 0.5812, 0.4648], ["Si", 0.5372, 0.2076, 0.6197], ["O", 0.51, 0.2989, 0.6598], ["O", 0.8177, 0.9664, 0.4989], ["Al", 0.9139, 0.6591, 0.4394], ["O", 0.8575, 0.3642, 0.3387], ["Al", 0.2801, 0.6154, 0.5966], ["O", 0.4743, 0.1246, 0.8501], ["Si", 0.7793, 0.3126, 0.5485], ["O", 0.0891, 0.2789, 0.8221], ["O", 0.186, 0.5051, 0.6467], ["O", 0.7977, 0.1193, 0.7053], ["Si", 0.2155, 0.9608, 0.4567], ["Si", 0.0324, 0.5813, 0.5232], ["Al", 0.8064, 0.4188, 0.2777], ["Si", 0.9891, 0.302, 0.24], ["O", 0.4828, 0.2508, 0.4507], ["Al", 0.0475, 0.389, 0.7886], ["Al", 0.724, 0.1214, 0.7596], ["Al", 0.2957, 0.4933, 0.7062], ["Al", 0.2544, 0.7142, 0.7604], ["O", 0.6254, 0.3484, 0.2792], ["Al", 0.9133, 0.8451, 0.3514], ["O", 0.4824, 0.3794, 0.8268], ["O", 0.8099, 0.1097, 0.3578], ["Si", 0.8878, 0.6163, 0.6676], ["O", 0.2398, 0.8186, 0.3281], ["O", 0.3733, 0.7073, 0.3803], ["O", 0.9635, 0.902, 0.5676], ["O", 0.6674, 0.8217, 0.7165], ["H", 0.267, 0.2539, 0.2275], ["H", 0.4472, 0.4459, 0.2755], ["H", 0.2325, 0.1078, 0.2408], ["H", 0.0296, 0.1292, 0.2294], ["H", 0.868, 0.7734, 0.9138], ["H", 0.7633, 0.4284, 0.8296], ["H", 0.0522, 0.5381, 0.9182], ["H", 0.9016, 0.0436, 0.9099]]}, "structure_after_r2scan": {"lattice_angstrom": [[11.0, 0.0, 0.0], [-5.5, 9.526, 0.0], [0.0, 0.0, 26.989]], "sites_fractional": [["Mo", 0.1455, 0.7426, 0.0571], ["S", 0.8105, 0.4073, 0.9998], ["S", 0.8103, 0.4087, 0.1157], ["Mo", 0.311, 0.0751, 0.0567], ["S", 0.9778, 0.7409, 0.9995], ["S", 0.9781, 0.7423, 0.1148], ["Mo", 0.1446, 0.242, 0.0573], ["S", 0.8106, 0.9097, 0.9991], ["S", 0.8116, 0.9084, 0.1149], ["Mo", 0.312, 0.5747, 0.0576], ["S", 0.9781, 0.2441, 0.0001], ["S", 0.9775, 0.242, 0.1151], ["Mo", 0.478, 0.9084, 0.0574], ["S", 0.1457, 0.5749, 0.0003], ["S", 0.1456, 0.5769, 0.1155], ["Mo", 0.4782, 0.408, 0.0569], ["S", 0.144, 0.0758, 0.9988], ["S", 0.143, 0.0735, 0.1142], ["Mo", 0.6447, 0.7417, 0.057], ["S", 0.3112, 0.4083, 0.9993], ["S", 0.3124, 0.4075, 0.1151], ["Mo", 0.8111, 0.0756, 0.0574], ["S", 0.4777, 0.7414, 0.9995], ["S", 0.4787, 0.7418, 0.1153], ["Mo", 0.6443, 0.2415, 0.0576], ["S", 0.312, 0.9086, 0.9991], ["S", 0.3113, 0.9093, 0.1151], ["Mo", 0.8108, 0.5744, 0.0573], ["S", 0.4787, 0.2416, 0.9991], ["S", 0.4768, 0.2411, 0.1151], ["Mo", 0.9774, 0.9085, 0.0565], ["S", 0.6451, 0.5749, 0.999], ["S", 0.6443, 0.5749, 0.115], ["Mo", 0.9777, 0.4093, 0.058], ["S", 0.6446, 0.0752, 0.9995], ["S", 0.6445, 0.0749, 0.1155], ["O", 0.7366, 0.5533, 0.6471], ["Al", 0.3703, 0.2209, 0.4063], ["Si", 0.0413, 0.7944, 0.5816], ["Si", 0.1426, 0.3098, 0.4417], ["Si", 0.2735, 0.0652, 0.5601], ["O", 0.9038, 0.9312, 0.4019], ["Si", 0.6563, 0.313, 0.4547], ["O", 0.2308, 0.2434, 0.4197], ["O", 0.507, 0.0345, 0.6383], ["O", 0.2659, 0.0226, 0.4001], ["O", 0.9796, 0.6678, 0.5425], ["Si", 0.4848, 0.4673, 0.7848], ["O", 0.9415, 0.9885, 0.6528], ["O", 0.2425, 0.4466, 0.4732], ["O", 0.048, 0.8456, 0.457], ["O", 0.953, 0.4187, 0.5515], ["O", 0.3614, 0.0903, 0.293], ["O", 0.5681, 0.0852, 0.762], ["O", 0.0126, 0.7294, 0.6358], ["O", 0.8722, 0.2386, 0.7988], ["Si", 0.4301, 0.0246, 0.7954], ["Al", 0.3958, 0.5301, 0.5067], ["Al", 0.7836, 0.9598, 0.677], ["Al", 0.9039, 0.1056, 0.8279], ["O", 0.7035, 0.2677, 0.6005], ["Al", 0.1206, 0.1503, 0.8646], ["Si", 0.893, 0.1128, 0.5166], ["O", 0.2975, 0.8612, 0.4677], ["O", 0.0101, 0.0046, 0.8226], ["O", 0.9293, 0.4714, 0.6666], ["Si", 0.5122, 0.2161, 0.3148], ["O", 0.8394, 0.5049, 0.8126], ["Si", 0.0124, 0.0326, 0.5995], ["Al", 0.2706, 0.4776, 0.2605], ["O", 0.4496, 0.709, 0.4762], ["O", 0.3242, 0.639, 0.2875], ["O", 0.1469, 0.6585, 0.7129], ["O", 0.8117, 0.7519, 0.7987], ["O", 0.0938, 0.359, 0.2964], ["O", 0.4371, 0.1595, 0.5721], ["O", 0.1845, 0.1165, 0.594], ["Al", 0.7871, 0.5934, 0.7692], ["O", 0.1048, 0.403, 0.7279], ["O", 0.1094, 0.5663, 0.3491], ["Si", 0.0292, 0.3922, 0.346], ["O", 0.0668, 0.8765, 0.3173], ["O", 0.903, 0.6532, 0.7232], ["O", 0.9874, 0.5543, 0.8996], ["O", 0.0502, 0.7733, 0.8254], ["O", 0.6319, 0.8769, 0.4061], ["Si", 0.3951, 0.1931, 0.8378], ["Si", 0.5039, 0.723, 0.4184], ["O", 0.2105, 0.8986, 0.5747], ["O", 0.929, 0.6827, 0.3759], ["O", 0.1291, 0.5572, 0.8065], ["Al", 0.3623, 0.7888, 0.509], ["O", 0.9525, 0.1114, 0.8941], ["Si", 0.0804, 0.5075, 0.6879], ["Si", 0.6398, 0.5663, 0.4513], ["Al", 0.5741, 0.4578, 0.6752], ["O", 0.7397, 0.2477, 0.4287], ["Al", 0.9054, 0.8833, 0.4648], ["O", 0.068, 0.3438, 0.3954], ["O", 0.5709, 0.1289, 0.3454], ["O", 0.6137, 0.4878, 0.7446], ["O", 0.3882, 0.421, 0.2624], ["O", 0.7676, 0.832, 0.3282], ["Al", 0.0193, 0.6061, 0.8397], ["O", 0.1574, 0.4166, 0.21], ["O", 0.977, 0.1421, 0.2296], ["O", 0.6332, 0.88, 0.636], ["O", 0.7141, 0.4764, 0.4308], ["O", 0.339, 0.3942, 0.7553], ["Si", 0.5054, 0.9013, 0.6125], ["O", 0.7401, 0.9691, 0.8031], ["O", 0.3782, 0.6574, 0.7299], ["O", 0.7954, 0.6991, 0.4654], ["O", 0.3349, 0.1024, 0.7856], ["O", 0.5402, 0.6255, 0.8043], ["O", 0.962, 0.1278, 0.571], ["O", 0.0125, 0.2045, 0.4765], ["O", 0.7768, 0.159, 0.5257], ["O", 0.4796, 0.8902, 0.5542], ["O", 0.9296, 0.5811, 0.2791], ["Al", 0.7348, 0.1901, 0.3693], ["O", 0.2057, 0.643, 0.5422], ["O", 0.8997, 0.8231, 0.8922], ["O", 0.461, 0.2985, 0.3525], ["O", 0.4643, 0.5375, 0.6713], ["O", 0.2453, 0.0627, 0.5002], ["O", 0.5637, 0.6151, 0.4101], ["O", 0.3843, 0.5524, 0.5677], ["O", 0.2782, 0.1702, 0.8784], ["Si", 0.2797, 0.6808, 0.3371], ["O", 0.3446, 0.8561, 0.7936], ["O", 0.7093, 0.3541, 0.5114], ["Si", 0.7712, 0.9369, 0.3709], ["O", 0.3855, 0.7484, 0.6363], ["O", 0.2354, 0.1637, 0.2179], ["Al", 0.5117, 0.7218, 0.6802], ["Al", 0.0377, 0.6879, 0.3239], ["Si", 0.9524, 0.8393, 0.8349], ["O", 0.8802, 0.3219, 0.2354], ["O", 0.5318, 0.4976, 0.4949], ["Al", 0.6733, 0.7904, 0.7833], ["Al", 0.2464, 0.9684, 0.334], ["O", 0.0088, 0.5646, 0.464], ["Si", 0.5413, 0.1915, 0.6199], ["O", 0.5151, 0.2834, 0.6599], ["O", 0.8253, 0.9537, 0.4983], ["Al", 0.9179, 0.6435, 0.4397], ["O", 0.8657, 0.3462, 0.3364], ["Al", 0.2808, 0.5985, 0.5977], ["O", 0.4807, 0.1094, 0.8508], ["Si", 0.7853, 0.2987, 0.5485], ["O", 0.0955, 0.2635, 0.8263], ["O", 0.1866, 0.4909, 0.6483], ["O", 0.8019, 0.1031, 0.7065], ["Si", 0.2203, 0.9483, 0.4567], ["Si", 0.0374, 0.5672, 0.5225], ["Al", 0.8168, 0.4027, 0.2753], ["Si", 0.0127, 0.3015, 0.2364], ["O", 0.4906, 0.2345, 0.4502], ["Al", 0.0562, 0.3727, 0.7915], ["Al", 0.7317, 0.1066, 0.7613], ["Al", 0.2997, 0.4765, 0.7076], ["Al", 0.2608, 0.6986, 0.7625], ["O", 0.635, 0.3244, 0.2783], ["Al", 0.9131, 0.826, 0.3503], ["O", 0.4881, 0.3626, 0.8271], ["O", 0.8145, 0.0923, 0.3575], ["Si", 0.8908, 0.601, 0.6674], ["O", 0.2421, 0.8053, 0.332], ["O", 0.3722, 0.6886, 0.3837], ["O", 0.9668, 0.8858, 0.5686], ["O", 0.6717, 0.8057, 0.7178], ["H", 0.3005, 0.2601, 0.2285], ["H", 0.4436, 0.4242, 0.2905], ["H", 0.2661, 0.1118, 0.2385], ["H", 0.0615, 0.1331, 0.2253], ["H", 0.9114, 0.7596, 0.9142], ["H", 0.7738, 0.4177, 0.8284], ["H", 0.0527, 0.5509, 0.9226], ["H", 0.9023, 0.0311, 0.9159]]}, "definitions": "The barrier for holes is the channel's valence edge less the insulator's, and that for electrons is the insulator's conduction edge less the channel's. By our own rule, the glass's valence edge passes over one filled level for every 20 anions, which in oxides usually puts it 0.2 to 0.7 eV under the highest, and with nitrogen can put it further. Its conduction edge passes over up to as many empty levels that are spread over fewer than ten atoms.", "run_times": ["r²SCAN and HSE06 on the channel in our DFT code, 2 runs (3 to 12 atoms): 8 to 30 s each on 16 vCPUs (AMD EPYC, Intel Xeon).", "melt, quench and vibrations of the glass with PET-MAD, 6 runs (121 atoms): 1,973 to 2,787 s each on 4 vCPUs (AMD EPYC).", "r²SCAN relaxation of the glass in our DFT code, 6 runs (121 atoms): 88 to 274 s each on 16 vCPUs (AMD EPYC).", "levels of the glass in our DFT code, once with HSE06 and twice with dielectric-dependent PBE0, 6 runs (121 atoms): 221 to 248 s each on 16 vCPUs (AMD EPYC).", "melt and quench of the film with PET-MAD, 16 runs (144 atoms): 880 to 1,830 s each on 4 vCPUs (AMD EPYC, Intel Xeon).", "relaxation of the sheet on the film with PET-MAD and D3, 16 runs (180 atoms): 346 to 1,349 s each on 4 vCPUs (AMD EPYC, Intel Xeon).", "r²SCAN+rVV10 relaxation of the stack in our DFT code, 16 runs (180 atoms): 44 to 125 s each on 16 vCPUs (AMD EPYC, Intel Xeon)."]}